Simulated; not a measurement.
{"formula": "RhPd2Cu9", "space_group": "P4/mmm", "property": "relaxed structure and formation energy", "method": {"name": "r²SCAN", "program": "dft", "known_error": "On alloys and other crystals with few anions or none in our tests, it missed measured formation enthalpies by 0.05 eV per atom and volumes by 1.5% on average. Its competing phases and elements may have used any of our builds. Put on one zero, their energies agreed within 0.13 meV per atom in nine of ten, but about one magnetic run in fifty ended in another state."}, "notes": ["A learned potential took the relaxation's first steps, and DFT finished it. No distortion of lower symmetry was looked for, except any that an order of spins or orbitals brings, so the crystal may be unstable against one.", "The hull is built from a list of measured and predicted phases of these elements, in the same method. Most of those were relaxed by a learned potential and then loosely by DFT, which in a few left the potential's cell as it was.", "In our tests the cohesive energies of 22 transition metals missed by 0.4 eV per atom on average, and a compound carries its elements' errors in proportion.", "The states at the Fermi level are averaged over about 0.1 eV.", "A label such as Cu1 counts that element's sites, in the structure's order.", "The formation energy is relative to fcc Rh, fcc Pd (ferromagnetic in r²SCAN, unlike the real metal; the moments lower that metal by about 10 meV per Pd atom) and fcc Cu.", "Our list of phases has no other structure of this formula, so none was compared."], "values": {"formation_energy_eV_per_atom": -0.049, "energy_above_hull_meV_per_atom": 18, "cohesive_energy_eV_per_atom": 4.11, "band_gap_eV": 0.0, "states_at_fermi_level_per_eV_per_atom": 0.51, "unenhanced_sommerfeld_coefficient_mJ_per_K2_per_mol_of_atoms": 1.21, "density_g_per_cm3": 9.98, "volume_Å3_per_atom": 12.3, "magnetic_order": "none", "dimensions_of_bonding": 3, "is_polar": false, "nearest_neighbours_Å": {"Cu–Cu": 2.58, "Rh–Cu": 2.58, "Pd–Cu": 2.59}, "neighbours": {"Rh": "12 Cu (8 at 2.58 and 4 at 2.59 Å) [cuboctahedron]", "Pd": "12 Cu (4 at 2.59 and 8 at 2.60 Å) [cuboctahedron]", "Cu1": "8 Cu at 2.58 Å and 4 Rh at 2.59 Å [cuboctahedron]", "Cu2": "8 Cu (4 at 2.59 and 4 at 2.60 Å) and 4 Pd at 2.60 Å [cuboctahedron]", "Cu3": "4 Pd at 2.59 Å and 8 Cu at 2.60 Å [cuboctahedron]", "Cu4": "2 Rh at 2.58 Å, 8 Cu (2 at 2.58, 4 at 2.59 and 2 at 2.60 Å) and 2 Pd at 2.60 Å [cuboctahedron]"}, "shortest_distances_of_other_pairs_Å": {"Rh–Rh": 3.66, "Pd–Pd": 3.66, "Rh–Pd": 3.67}, "lowest_mixture_of_other_formulas": [{"formula": "PdCu3", "space_group": "P4/mmm", "share_of_atoms": 0.667, "formation_energy_eV_per_atom": -0.102, "structure_is_from": "the Materials Project"}, {"formula": "Cu", "share_of_atoms": 0.25}, {"formula": "Rh", "share_of_atoms": 0.083}], "energy_above_that_mixture_meV_per_atom": 18}, "structure": {"cell": {"a": 3.658, "c": 11.034}, "sites": [["Rh", "1a", 0, 0, 0], ["Pd", "2g", 0, 0, 0.3328], ["Cu", "1c", 0.5, 0.5, 0], ["Cu", "2e", 0, 0.5, 0.5], ["Cu", "2h", 0.5, 0.5, 0.3328], ["Cu", "4i", 0, 0.5, 0.165]], "relaxed_in": "r²SCAN", "before_relaxation": {"source": "a calculated one from the Alexandria database", "space_group": "P4/mmm", "cell": {"a": 3.712, "c": 11.151}, "sites": [["Rh", "1a", 0, 0, 0], ["Pd", "2g", 0, 0, 0.3324], ["Cu", "1c", 0.5, 0.5, 0], ["Cu", "2e", 0, 0.5, 0.5], ["Cu", "2h", 0.5, 0.5, 0.333], ["Cu", "4i", 0, 0.5, 0.1649]]}}, "notes_on_the_results": {"notes": ["No lower state came from starting with parallel or opposed spins."]}, "run_times": {"relaxation_and_ground_state": ["The learned potential PET-MAD, first guess at the structure, which DFT may not use (12 atoms): 11 s on 4 vCPUs (Intel Xeon).", "r²SCAN single point, 6 runs (12 atoms): from 12 s (256 k-points, light settings) to 25 s (256 k-points, spin-polarised, light settings) on 4 vCPUs (AMD EPYC), summing to 1.8 min.", "r²SCAN single point, 4 runs (24 atoms, 128 k-points, spin-polarised, light settings): 14 to 26 s each on 16 vCPUs (AMD EPYC), summing to 71 s.", "r²SCAN relaxation, 2 runs (12 atoms, 4 steps): 11 s (256 k-points) and 12 s (588 k-points) on 16 vCPUs (AMD EPYC).", "r²SCAN single point with band energies (12 atoms, 288 k-points, bands at 149 k-points): 12 s on 16 vCPUs (AMD EPYC).", "Together these used 36 vCPU-minutes."]}}